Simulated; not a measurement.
{"formula": "BaGaGe", "space_group": "P6_3/mmc", "property": "surface energy and work function", "of": {"face": "(1 0 -1 4)", "termination": "GaGe, with GaGe at 0.22 Å and 4 Ba at 0.62 Å beneath it as cut"}, "method": {"name": "r²SCAN on a slab", "program": "dft", "known_error": "In our r²SCAN tests, work functions were 0.2 eV too low on average and up to 0.7 (37 faces of 16 crystals), and five elements' mean surface energies within 21% of measurement; compounds' are untested."}, "notes": ["Those differ slightly, which adds to the error of any difference between the runs, and can by itself fail a check.", "The surface stress is rough: in our test on one face of a metal, it went from 0.8 to 1.9 N/m with the mesh and the thickness.", "The cut breaks 10.9 Ba–Ga (3.44 to 3.74 Å), 10.9 Ba–Ge (3.47 to 3.72 Å), 3.6 Ba–Ba (4.33 Å) and 3.6 Ga–Ge (2.53 Å) bonds per nm², for the two new faces together.", "The slab is bare and stoichiometric. A learned potential (PET-OMat) chose its cut and starting positions, from which r²SCAN relaxed it. A reconstruction may have been missed, and no other thickness was tried."], "values": {"surface_energy_J_per_m2": 0.52, "work_function_eV": 3.11, "tensile_surface_stress_averaged_over_directions_N_per_m": 0.8, "outer_atoms_move_out_from_slab_middle_A": {"Ge": -0.27, "Ga": -0.3}}, "structure": {"cell": {"a": 4.33, "c": 20.593}, "sites": [["Ba", "2a", 0, 0, 0], ["Ba", "2b", 0, 0, 0.25], ["Ga", "4f", "1/3", "2/3", 0.1351], ["Ge", "4f", "1/3", "2/3", 0.6165]], "relaxed_in": "r²SCAN", "starting_structure": "a calculated one from the Materials Project", "slab": {"atoms": 48, "thickness_A": 12.1, "surface_cell": {"a": 4.33, "b": 25.48, "gamma": 90.0}}}, "ground_state": {"method": "r²SCAN", "program": "dft", "energy_above_hull_meV_per_atom": 0, "magnetic_order": "none"}, "notes_on_the_results": {"notes": ["The remaining notes are on the crystal's structure and ground state.", "An estimate puts this formula's other structure higher. It rests on a stored DFT result in the DFT code's r²SCAN+rVV10, shifted by a fit to the scale of the DFT code's r²SCAN. Only the shift depends on a structure that a learned potential relaxed."]}, "run_times": {"this_property": ["The learned potential PET-OMat, first guess at the structure, which DFT may not use (12 atoms): 8 s on 4 vCPUs (Intel Xeon).", "The learned potential PET-OMat, screening and relaxations of candidate slabs, 3 runs (at most 112 atoms): from 25 s (1 face) to 3.8 min (14 faces) on 16 vCPUs, summing to 5.0 min.", "r²SCAN relaxation in a fixed cell, 5 runs (cell with vacuum): from 17 s (12 atoms, 81 k-points, 5 steps) to 2.2 min (36 atoms, 18 k-points, 7 steps) on 16 vCPUs (AMD EPYC), summing to 6.3 min.", "r²SCAN single point, 7 runs: from 12 s (12 atoms, 676 k-points) to 86 s (36 atoms, 39 k-points, cell with vacuum) on 16 vCPUs (AMD EPYC), summing to 6.8 min.", "r²SCAN single point (12 atoms, 169 k-points, cell with vacuum): 38 s on 4 vCPUs (AMD EPYC).", "r²SCAN single point (24 atoms, 104 k-points, cell with vacuum): 85 s on 16 vCPUs (AMD EPYC).", "Together these used 5.3 vCPU-hours.", "These runs were for 5 cuts of its faces together."]}}